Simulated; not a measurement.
{"formula": "NaCuGaF6", "space_group": "P-31c", "property": "relaxed structure and formation energy", "method": {"name": "r²SCAN", "program": "dft", "known_error": "On oxides and halides in our tests, it missed measured formation enthalpies by 0.07 eV per atom and volumes by 1% on average. Its competing phases and elements may have used any of our builds. Put on one zero, their energies agreed within 0.13 meV per atom in nine of ten, but about one magnetic run in fifty ended in another state."}, "notes": ["A learned potential took the relaxation's first steps, and DFT finished it. No distortion of lower symmetry was looked for, except any that an order of spins or orbitals brings, so the crystal may be unstable against one.", "The hull is built from a list of measured and predicted phases of these elements, in the same method. Most of those were relaxed by a learned potential and then loosely by DFT, which in a few left the potential's cell as it was.", "In our tests the cohesive energies of 22 transition metals missed by 0.4 eV per atom on average, and a compound carries its elements' errors in proportion.", "The formation energy is relative to bcc Na, fcc Cu, α-Ga and F₂ molecules.", "Our list of phases has no other structure of this formula, so none was compared.", "r²SCAN can choose the wrong magnetic order, or give one to a crystal that really has none."], "caution": "Some of these results are doubtful; see the notes after them.", "structure": {"cell": {"a": 5.182, "c": 9.656}, "sites": [["Na", "2b", 0, 0, 0], ["Cu", "2c", "1/3", "2/3", 0.25], ["Ga", "2d", "2/3", "1/3", 0.25], ["F", "12i", 0.0183, 0.371, 0.6414]], "relaxed_in": "r²SCAN", "before_relaxation": {"source": "a calculated one from the Alexandria database", "space_group": "P-31c", "cell": {"a": 5.263, "c": 9.834}, "sites": [["Na", "2b", 0, 0, 0], ["Cu", "2c", "1/3", "2/3", 0.25], ["Ga", "2d", "2/3", "1/3", 0.25], ["F", "12i", 0.0178, 0.3726, 0.6415]]}}, "values": {"formation_energy_eV_per_atom": -2.579, "energy_above_hull_meV_per_atom": 18, "cohesive_energy_eV_per_atom": 4.03, "band_gap_eV": 1.14, "gap_is_direct": false, "least_direct_gap_eV": 1.17, "density_g_per_cm3": 4.0, "volume_Å3_per_atom": 12.47, "magnetic_order": "ferromagnetic", "kind_of_order_is_decided_in_this_method": false, "net_moment_μB_per_formula_unit": 1.0, "dimensions_of_bonding": 3, "is_polar": false, "nearest_neighbours_Å": {"Ga–F": 1.9, "Cu–F": 2.03, "Na–F": 2.32}, "neighbours": {"Na": "6 F at 2.32 Å [NaF₆ octahedron]", "Cu": "6 F at 2.03 Å [CuF₆ octahedron, angles 78 to 96°]", "Ga": "6 F at 1.90 Å [GaF₆ octahedron, angles 84 to 92°]", "F": "1 Ga at 1.90 Å, 1 Cu at 2.03 Å (Ga–F–Cu 99°) and 1 Na at 2.32 Å"}, "shortest_distances_of_other_pairs_Å": {"Cu–Ga": 2.99, "Na–Cu": 3.84, "Na–Ga": 3.84}, "lowest_mixture_of_other_formulas": [{"formula": "NaGaF4", "space_group": "Pbcn", "share_of_atoms": 0.667, "formation_energy_eV_per_atom": -2.979, "structure_is_by_analogy": true}, {"formula": "CuF2", "space_group": "P2_1/c", "share_of_atoms": 0.333, "formation_energy_eV_per_atom": -1.833, "structure_is_from": "the Materials Project"}], "energy_above_that_mixture_meV_per_atom": 18}, "notes_on_the_results": {"notes": ["The lowest orders that were compared lie within 1 meV per magnetic atom of each other, so in this method the crystal would order only below about 10 K, if at all, unless other pairs of spins couple more strongly.", "Through its 6 F, Na shares corners with 6 Cu and 6 Ga. Through its 6 F, Cu shares edges with 3 Ga, and corners with 6 Na. Through its 6 F, Ga shares edges with 3 Cu, and corners with 6 Na.", "The magnetic order is undecided, since the lowest states are too close to rank with confidence.", "A distortion to a lower symmetry strains the crystal by up to 2.4% and shifts atoms by up to 0.08 Å, which is averaged out in the structure that is given. Before that averaging, Cu has 6 F (2 at 1.90, 2 at 2.08 and 2 at 2.10 Å).", "The band gap is indirect, from Γ to a point near k = (0.45, −0.23, 0.47). Both edges of the gap belong to the minority spin. The least direct gap within one spin lies at a point near k = (0.39, −0.19, 0.5). Here k is in the reciprocal axes of the conventional cell.", "Without a U, the gap in r²SCAN of a compound with moments on an open d shell can be several times too narrow."]}, "run_times": {"relaxation_and_ground_state": ["The learned potential PET-MAD, first guess at the structure, which DFT may not use (18 atoms): 13 s on 4 vCPUs (AMD EPYC).", "r²SCAN single point, 4 runs (18 atoms, spin-polarised): from 35 s (108 k-points, light settings) to 1.8 min (150 k-points, light settings) on 4 vCPUs (Intel Xeon), summing to 3.9 min.", "r²SCAN single point, 3 runs (spin-polarised): from 17 s (18 atoms, 192 k-points, light settings) to 76 s (36 atoms, 75 k-points, light settings) on 16 vCPUs (Intel Xeon), summing to 2.5 min.", "r²SCAN relaxation (18 atoms, 196 k-points, spin-polarised, 4 steps): 62 s on 16 vCPUs (Intel Xeon).", "r²SCAN single point (18 atoms, 150 k-points, light settings): 16 s on 4 vCPUs (Intel Xeon).", "r²SCAN single point, 16 runs (spin-polarised): from 13 s (18 atoms, 108 k-points, light settings) to 55 s (36 atoms, 112 k-points) on 16 vCPUs (Intel Xeon), summing to 7.0 min.", "r²SCAN relaxation, 2 runs (spin-polarised): 46 s (18 atoms, 108 k-points, 11 steps) and 58 s (36 atoms, 48 k-points, 8 steps) on 16 vCPUs (Intel Xeon).", "r²SCAN single point with band energies, 2 runs (18 atoms, 160 k-points, spin-polarised): 21 s (bands at 32 k-points) and 26 s (bands at 79 k-points) on 16 vCPUs (Intel Xeon).", "Together these used 3.8 vCPU-hours."]}}